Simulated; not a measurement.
{"material": "amorphous Hf₈₅La₁₅ oxide", "family": "amorphous high-κ oxides", "design": {"base": "Hf", "second": "La", "second_percent": 15, "third": null, "third_percent": 0, "fourth": null, "fourth_percent": 0, "nitrogen": 0}, "nominal_atomic_percent": {"Hf": 29.06, "La": 5.13, "O": 65.81}, "method": "The learned potential PET-MAD-S 1.6 cooled 6 melts of about 100 atoms (starting temperature 4300 to 4500 K) at 94 to 98 K/ps, with its pressure corrected to DFT's, to 45% of their starting temperature, and then to 300 K in a few ps. r²SCAN+rVV10 then relaxed each glass's atoms and volume at 0 K. Springs kept the hot anions from pairing. So fast a quench leaves more disorder than a real glass has, and the composition may really crystallise or unmix. VASP then calculated the cells in r²SCAN+rVV10 at one k-point, without spin. A cell counts as relaxed if no force is over 0.15 eV/Å. A learned potential proposes how the ions follow a strain or a field, and directions in which it slides are pinned. That can leave one cell's modulus a fifth too high. The moduli are Voigt's averages, an upper bound. Neighbours are counted within 1.32 times the cation's usual distance to its three nearest anions, and their means are over the cations. The mean bond length averages each kind of bond's median. The formation energy is from the elements' crystals and molecules, whose runs had their own cutoff and k-meshes, with no correction. The electrons' responses are plain r²SCAN's. The spectrum is of independent electrons on a finer mesh, with the empty bands raised by HSE06's shift. Tauc's line is fitted where α is 30,000 to 200,000 per cm, and no gap is given where it ends well below the cells' lowest transitions. The index is at 633 nm, from ε∞ in a finite field, with that spectrum's dispersion.", "check_against_measurements": {"summary": "Against measurements on dense films and bulk glasses of oxides and oxynitrides, this method's mean error, and its root-mean-square error in a change, were: density 1% low and 5% (45 cases); Young's modulus 18% low and 21% (29 cases); index 1% high and 3% (34 cases); dielectric constant κ 3% low and 37% (76 cases); Tauc gap 13% low and 23% (31 cases, and 1 with no value). Over amorphous materials of all sorts, they were 1% high and 2% for 50 bond lengths, and 1% high and 13% for 53 coordination numbers. No formation energy or thermal conductivity was compared.", "properties": {"density": {"bar": "met", "least_change_taken_as_resolved": "12%"}, "Young's modulus": {"bar": "missed, with an error in a change of 21% (23% among films), against a bar of 11% and 64% for predicting no change", "least_change_taken_as_resolved": "26%"}, "refractive index": {"bar": "missed, with an error in a change of 4.1% among films, against a bar of 3.5% and 19% for predicting no change", "least_change_taken_as_resolved": "7%"}, "dielectric constant κ": {"bar": "missed, with an error in a change of 37% (45% among films), against a bar of 15% and 90% for predicting no change", "least_change_taken_as_resolved": "57%"}, "Tauc gap": {"bar": "missed, with an error in a change of 23%, against a bar of 9% and 39% for predicting no change", "least_change_taken_as_resolved": "26%"}, "mean bond length": {"bar": "missed, with an error in a change of 2.7% among films, against a bar of 2% and 22% for predicting no change", "least_change_taken_as_resolved": "4%"}, "mean coordination number": {"bar": "missed, with an error in a change of 13% (15% among films), against a bar of 10% and 69% for predicting no change", "least_change_taken_as_resolved": "17%"}}}, "density_g_per_cm3": {"mean": 8.938, "standard_error": 0.122, "cells": 6}, "youngs_modulus_gpa": {"mean": 141.622, "standard_error": 1.268, "cells": 6}, "refractive_index": {"mean": 2.076, "standard_error": 0.014, "cells": 4}, "static_dielectric_constant": {"mean": 18.774, "standard_error": 0.743, "cells": 4}, "tauc_gap_ev": {"mean": 5.546, "standard_error": 0.049, "cells": 4}, "mean_coordination": {"mean": 6.495, "standard_error": 0.087, "cells": 6}, "mean_bond_length_angstrom": {"mean": 2.173, "standard_error": 0.007, "cells": 6}, "formation_energy_ev_per_atom": {"mean": -3.75, "standard_error": 0.005, "cells": 6}, "reuss_lower_bound_on_youngs_modulus_gpa": 129.135, "neighbours": {"Hf": {"O": {"number": 6.282, "median_distance_angstrom": 2.1}}, "La": {"O": {"number": 7.733, "median_distance_angstrom": 2.519}}, "O": {"Hf": {"number": 2.781, "median_distance_angstrom": 2.1}, "La": {"number": 0.59, "median_distance_angstrom": 2.519}}}, "spectrum": {"note": "Near and below the gap it includes the defect states that so fast a quench leaves.", "photon_energy_ev": [4.5, 5.0, 5.5, 6.0, 6.5, 7.0, 7.5, 8.0, 8.5], "epsilon_2": [0.0, 0.0, 0.034, 0.316, 1.261, 2.798, 4.357, 5.198, 5.469]}, "notes_on_the_results": {"remarks": ["HSE06's highest filled and lowest empty levels at Γ, which may be a defect's, lie 5.41, 5.12, 5.37, 5.49 eV apart in the cells. It puts the six levels on each side of the gap 1.13 eV further apart, on average, than r²SCAN does.", "Tauc's line is fitted to the cells' mean r²SCAN spectrum of independent electrons, raised by that much, where α is 30,000 to 200,000 cm⁻¹. α first reaches 10,000 cm⁻¹ at 5.70 eV and 100,000 cm⁻¹ at 6.35 eV.", "The cells' own indices are 2.059, 2.115, 2.077, 2.051, and those cells' mean density is 8.872 g/cm³."]}, "run_times": ["melt and quench on the learned potential PET-MAD-S 1.6 (with VASP's single points, to correct its pressure), 6 runs (97 to 102 atoms): 3,233 to 6,930 s each on 4 vCPUs (AMD EPYC, Intel Xeon).", "r²SCAN+rVV10 relaxation in VASP, 6 runs (97 to 102 atoms): 569 to 1,475 s each on 16 vCPUs (AMD EPYC).", "r²SCAN response to a field in VASP, 4 runs (97 to 102 atoms): 2,121 to 3,089 s each on 16 vCPUs (AMD EPYC, Intel Xeon).", "r²SCAN+rVV10 force constants in VASP, 4 runs (97 to 102 atoms): 677 to 1,576 s each on 16 vCPUs (AMD EPYC, Intel Xeon).", "r²SCAN+rVV10 elastic constants in VASP, 6 runs (97 to 102 atoms): 1,070 to 6,601 s each on 16 vCPUs (AMD EPYC, Intel Xeon).", "HSE06 levels in VASP, 4 runs (97 to 102 atoms): 211 to 389 s each on 16 vCPUs (AMD EPYC, Intel Xeon).", "r²SCAN optical spectrum in VASP, 4 runs (97 to 102 atoms): 599 to 1,432 s each on 16 vCPUs (AMD EPYC, Intel Xeon)."]}